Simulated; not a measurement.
{"property": "binding energies and charge levels of a defect pair", "host": "4H-SiC", "formula": "SiC", "space_group": "P6_3mc", "defect": "Ga on a site of Si next to an interstitial F", "symbol": "Ga_Si–F_i", "method": "The defects' values and the gaps are calculated by DFT, and not measured. The main ones are the hybrid HSE06's, with r²SCAN's beside them where those were obtained. The program is the DFT code, a plane-wave PAW code, at 420 eV, with one mean-value k-point in each supercell. In every functional the cell is held at r²SCAN's lattice, and the host's sites and the distances between them are r²SCAN's. At each charge r²SCAN relaxed many starts in the small cell (sites, bonds made or broken, spins and random moves), and the best of those in the main cell. HSE06 then relaxed the best few at the charges that might be stable, with further starts where a carrier might settle on one atom. In the main cell the lowest states' energies add r²SCAN's change from that k-point to a 2×2×2 mesh. Charged cells have Kumagai and Oba's correction (Phys. Rev. B 89, 195205), by our own code, with the static permittivity. Band edges are the perfect crystal's in the same functional, a hybrid's from a coarse mesh plus r²SCAN's change to a fine one, and they aren't shifted to the measured gap. As a check of the size, r²SCAN's lowest structures were relaxed again in the large cell. There is no spin–orbit coupling, dispersion term or vibrational energy. Each run's spin is collinear and fixed. Open shells with no net spin were tried only on dangling bonds in a covalent crystal, or where some moments had turned over by themselves. Holes on separate anions were mostly tried only with parallel spins, so their net spin is undecided.", "known_error": "Against 60 measured levels of pairs, most of them in Si and none a deep one in an oxide, this method's HSE06 missed by 0.09 eV on average and by at most 0.42, so close levels or spins may be in the wrong order, and 14 of the 60 came out metastable or at or beyond a band's edge. Against 18 measured binding energies HSE06 missed by 0.21 eV on average and by at most 0.74, nearly always binding too strongly. Other functionals' values weren't checked against measurements. Levels in wide-gap oxides and nitrides are probably less sure, since they move with the share of exact exchange. The large cell moved about 95% of r²SCAN's levels and bindings by 0.09 eV or less, though it tends to move a layered host's further. Searching 61 defects again, with three times the random moves, found a lower state in HSE06 for 5 of them, by 0.2 to 0.5 eV, and at 7 of 183 stable charges.", "definitions": "The two parts are nearest neighbours of their kinds of site, and an interstitial lies beside its partner or on an atom beside it. A binding energy is the separate parts' energy less the pair's, so it's positive where they attract. At a fixed charge the parts share it in the cheapest way that their counted states allow, which may leave a hole (h⁺) or an electron (e⁻) to the crystal. At a given Fermi level each has its own stable charge, and electrons come and go at that level. A neutral defect is the lowest of its neutral state and its charged ones with their carriers given to the crystal, at the band's edge or self-trapped. Each charge has the lowest sites, shape and spin that were found for it, so a level may join states on unlike sites. Levels are thermodynamic. Stable charges, structures and unlabelled values are HSE06's. A level at or just beyond an edge is of a localised state, and may lie inside the real gap, above all where HSE06's is too narrow. Another functional's values are for the same charges, from its own valence band, and may lie outside its own gap. They're left out where no such state was obtained in it, or its lowest isn't counted. A state isn't counted if a carrier has over 30% of its weight spread on the far half of the atoms, so shallow, hydrogen-like levels are missing, and such a donor or acceptor shows as charged across the gap. Nor is one in which the host breaks down at an extreme charge, by joining its anions with more holes than the parts bring or by further atoms leaving their sites, though most that have a milder charge's shape do count, as do most pairs with v_O at +2. Such states weren't searched in full. A state's energy is its cell's less the perfect cell's, with its electrons exchanged at the valence band's top and no reservoir for its atoms. Its nearest atoms are in Å from its middle. An atom's moment is the spin in its share of the cell, which can be a neighbour's dangling bond's. A small v is a vacancy.", "notes_with_values_in_HSE06_unless_they_name_another_method": [], "band_gap_eV": {"HSE06": 3.14, "r2SCAN": 2.6}, "binding_energies": {"at_fixed_charge": [{"reaction": "Ga_Si(-1) + F_i(+1) → Ga_Si–F_i(0)", "binding_eV": {"HSE06": 0.54, "r2SCAN": 0.54, "r2SCAN_in_the_large_cell": 0.53}}, {"reaction": "Ga_Si(-1) + F_i(-1) → Ga_Si–F_i(-2)", "binding_eV": {"HSE06": -0.33, "r2SCAN": -0.32, "r2SCAN_in_the_large_cell": -0.31}}], "by_fermi_level_in_HSE06": [{"fermi_level": "the valence band's top", "reaction": "Ga_Si(0) + F_i(+1) + e⁻ → Ga_Si–F_i(0)", "binding_eV": {"HSE06": 0.31}}, {"fermi_level": "mid-gap", "reaction": "Ga_Si(-1) + F_i(-1) → Ga_Si–F_i(-2)", "binding_eV": {"HSE06": -0.33}}, {"fermi_level": "the conduction band's bottom", "reaction": "Ga_Si(-1) + F_i(-1) → Ga_Si–F_i(-2)", "binding_eV": {"HSE06": -0.33}}], "between_neutral_defects_in_HSE06": {"binding_eV": {"HSE06": 2.19}, "with_their_carriers_in_the_crystal": ["F_i(-1)"]}}, "stable_charges_in_HSE06": [0, -2], "charge_transition_levels": [{"transition": "(0/-2)", "above_valence_band_eV": {"HSE06": 1.37, "r2SCAN": 0.93, "r2SCAN_in_the_large_cell": 0.93}, "below_conduction_band_in_HSE06_eV": 1.77}], "levels_of_metastable_charges_between": [{"transition": "(0/-1)", "above_valence_band_eV": {"HSE06": 1.9, "r2SCAN": 1.3}, "below_conduction_band_in_HSE06_eV": 1.24}, {"transition": "(-1/-2)", "above_valence_band_eV": {"HSE06": 0.84, "r2SCAN": 0.56}, "below_conduction_band_in_HSE06_eV": 2.3}], "levels_at_or_just_beyond_an_edge_in_HSE06": [{"transition": "(+1/0)", "above_valence_band_eV": {"HSE06": -0.08}, "below_conduction_band_in_HSE06_eV": 3.22}], "parts_alone": {"Ga_Si": {"stable_charges_in_HSE06": [0, -1], "charge_transition_levels": [{"transition": "(0/-1)", "above_valence_band_eV": {"HSE06": 0.23, "r2SCAN": 0.11}, "below_conduction_band_in_HSE06_eV": 2.91}]}, "F_i": {"stable_charges_in_HSE06": [1, -1], "charge_transition_levels": [{"transition": "(+1/-1)", "above_valence_band_eV": {"HSE06": 0.94, "r2SCAN": 0.5, "r2SCAN_in_the_large_cell": 0.51}, "below_conduction_band_in_HSE06_eV": 2.2}]}}, "states": [{"method": "HSE06, with r²SCAN's change to the finer mesh in its energy", "charge": 2, "stable_for_fermi_levels_eV": null, "net_spin_μB": 0, "structure": "One Ga lies 0.78 Å from a 4-fold site of Si, with 1 F at 1.85 Å, 4 C at 1.91 to 2.37 Å and 2 Si at 2.60 to 2.61 Å. One F lies between the sites, with 1 C at 1.44 Å and 1 Ga at 1.85 Å. Those two atoms are 1.85 Å apart.", "energy_eV": {"HSE06": -3948.14}, "of_which_Kumagai_Oba_correction_eV": 0.689}, {"method": "HSE06, with r²SCAN's change to the finer mesh in its energy", "charge": 1, "stable_for_fermi_levels_eV": null, "net_spin_μB": 1, "structure": "One F lies 0.92 Å from a 4-fold site of C, with 1 C at 1.44 Å and 1 Si at 1.74 Å. One Ga lies on a 4-fold site of Si, with 4 C at 1.95 to 2.21 Å and 1 F at 2.27 Å. Those two atoms are 2.27 Å apart. Of the host's other atoms, these have drawn apart: Si–C from 1.89 to 3.02 Å. Its largest moments, in μB, are 0.45 on C and 0.22 on C.", "energy_eV": {"HSE06": -3948.69}, "of_which_Kumagai_Oba_correction_eV": 0.239}, {"method": "HSE06, with r²SCAN's change to the finer mesh in its energy", "charge": 0, "stable_for_fermi_levels_eV": [0.0, 1.37], "net_spin_μB": 0, "structure": "One Ga lies 0.68 Å from a 4-fold site of Si, with 1 F at 1.83 Å, 3 C at 1.91 to 1.95 Å and 1 Si at 2.65 Å. One F lies between the sites, with 1 C at 1.44 Å and 1 Ga at 1.83 Å. Those two atoms are 1.83 Å apart.", "energy_eV": {"HSE06": -3948.768}, "of_which_Kumagai_Oba_correction_eV": 0, "nearest_atoms": ["Ga -0.01 0.30 -0.86", "F 0.01 -0.30 0.86", "C -0.01 0.23 2.21", "C 0.00 2.20 -0.92", "C -1.69 -0.69 -0.97", "C 1.68 -0.69 -0.97", "Si 1.62 -0.66 2.52", "Si -1.63 -0.67 2.51"], "next_state_found": {"method": "HSE06, with r²SCAN's change to the finer mesh in its energy", "higher_by_eV": {"HSE06": 0.04}, "net_spin_μB": 0, "structure": "One Ga lies 0.71 Å from a 4-fold site of Si, with 1 F at 1.82 Å and 3 C at 1.91 to 1.97 Å. One F lies between the sites, with 1 C at 1.43 Å and 1 Ga at 1.82 Å. Those two atoms are 1.82 Å apart."}}, {"method": "HSE06, with r²SCAN's change to the finer mesh in its energy", "charge": -1, "stable_for_fermi_levels_eV": null, "net_spin_μB": 1, "structure": "One Ga lies on a 4-fold site of Si, with 4 C at 1.94 to 2.51 Å and 1 F at 1.95 Å. One F lies between the sites, with 2 Si at 1.79 to 1.97 Å, 1 Ga at 1.95 Å and 3 C at 2.25 to 2.29 Å. Those two atoms are 1.95 Å apart. Its largest moments, in μB, are 0.62 on C.", "energy_eV": {"HSE06": -3946.863}, "of_which_Kumagai_Oba_correction_eV": 0.084}, {"method": "HSE06, with r²SCAN's change to the finer mesh in its energy", "charge": -2, "stable_for_fermi_levels_eV": [1.37, 3.14], "net_spin_μB": 0, "structure": "One Ga lies on a 4-fold site of Si, with 4 C at 2.01 to 2.02 Å and 1 F at 2.59 Å. One F lies between the sites, with 3 Si at 1.86 to 1.87 Å and 6 C at 2.26 to 2.30 Å. Those two atoms are 2.59 Å apart.", "energy_eV": {"HSE06": -3946.023}, "of_which_Kumagai_Oba_correction_eV": 0.488, "nearest_atoms": ["Ga 0.77 0.44 0.95", "F -0.77 -0.44 -0.95", "Si -2.28 -1.32 -1.58", "Si 0.75 -1.33 -1.57", "Si -0.78 1.31 -1.57", "C 0.77 0.45 2.95", "C 2.40 1.39 0.27", "C 0.83 -1.48 0.31", "C -0.87 1.45 0.31", "C -2.37 -1.37 0.36", "C 0.85 0.49 -2.27", "C -0.78 -2.31 -2.28", "C -2.39 0.48 -2.28", "Si -0.76 -2.24 0.93", "Si -2.32 0.46 0.93"], "next_state_found": {"method": "HSE06, with r²SCAN's change to the finer mesh in its energy", "higher_by_eV": {"HSE06": 0.27}, "net_spin_μB": 0, "structure": "One Ga lies on a 4-fold site of Si, with 4 C at 1.98 to 2.06 Å and 1 F at 2.05 Å. One F lies between the sites, with 2 Si at 1.81 to 1.82 Å, 1 Ga at 2.05 Å and 5 C at 2.24 to 2.37 Å. Those two atoms are 2.05 Å apart."}}], "search": {"charges_tried": [-4, -3, -2, -1, 0, 1, 2, 3, 4], "r2SCAN_relaxations_in_the_small_cell": 546, "r2SCAN_relaxations_in_the_main_cell": 42, "HSE06_relaxations": 19}, "host_crystal": {"lattice": "relaxed in r²SCAN", "primitive_cell_Å": ["3.0775 0.0000 0.0000", "-1.5388 2.6652 0.0000", "0.0000 0.0000 10.0765"], "atoms_Å": ["Si 0.0000 0.0000 10.0762", "Si 0.0000 0.0000 5.0380", "Si 0.0000 1.7768 2.5194", "Si 1.5388 0.8884 7.5577", "C 0.0000 0.0000 1.8885", "C 0.0000 0.0000 6.9268", "C 0.0000 1.7768 4.4143", "C 1.5388 0.8884 9.4526"], "static_permittivity_in_r2SCAN_xx_yy_zz": [9.7, 9.7, 10.4], "supercells": {"small": {"atoms": 96, "nearest_image_Å": 10.7}, "main": {"atoms": 160, "nearest_image_Å": 12.3, "matrix": [[0, 4, 0], [2, -1, -1], [-5, -2, 0]], "k_point": [0.188, 0.145, 0.25]}, "large": {"atoms": 320, "nearest_image_Å": 15.9}}}, "run_times": ["search of many r²SCAN relaxations, four at a time, in the small cell, 13 runs (96 to 97 atoms): 667 to 1,343 s each on 16 vCPUs (AMD EPYC, Intel Xeon).", "r²SCAN relaxation, in the main cell, 43 runs: 28 to 100 s each on 8 vCPUs (AMD EPYC, Intel Xeon).", "HSE06 band edges, in the primitive cell (8 atoms): 8 s on 32 vCPUs (AMD EPYC).", "r²SCAN band edges, in the primitive cell, 2 runs (8 atoms): 6 to 10 s each on 32 vCPUs (AMD EPYC).", "HSE06 relaxation, in the main cell, 20 runs: 5 to 14 s each on one H100.", "r²SCAN single point, in the main cell on 2×2×2 k-points, 26 runs: 30 to 146 s each on 16 vCPUs (AMD EPYC).", "r²SCAN single point, in the main cell, 12 runs: 19 to 46 s each on 8 vCPUs (AMD EPYC).", "r²SCAN relaxation, in the large cell: 31 s on 32 vCPUs (AMD EPYC).", "r²SCAN relaxation, in the large cell, 3 runs: 5 to 8 s each on one H100."]}